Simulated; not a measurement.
{"material": "amorphous Al₆₃Ti₂₅La₁₂ oxide", "family": "amorphous high-κ oxides", "design": {"base": "Al", "second": "La", "second_percent": 12, "third": "Ti", "third_percent": 25, "fourth": null, "fourth_percent": 0, "nitrogen": 0}, "nominal_atomic_percent": {"Al": 24.0, "La": 4.57, "O": 61.9, "Ti": 9.52}, "method": "One cell of this glass, which learned potentials quenched from the melt and DFT then relaxed. One cell's values scatter about the glass's. Springs kept the hot anions from pairing. So fast a quench leaves more disorder than a real glass has, and the composition may really crystallise or unmix. VASP then calculated the cells in r²SCAN+rVV10 at one k-point, without spin. A cell counts as relaxed if no force is over 0.15 eV/Å. A learned potential proposes how the ions follow a strain or a field, and directions in which it slides are pinned. That can leave one cell's modulus a fifth too high. The moduli are Voigt's averages, an upper bound. Neighbours are counted within 1.32 times the cation's usual distance to its three nearest anions, and their means are over the cations. The mean bond length averages each kind of bond's median. The formation energy is from the elements' crystals and molecules, whose runs had their own cutoff and k-meshes, with no correction. The electrons' responses are plain r²SCAN's. The spectrum is of independent electrons on a finer mesh, with the empty bands raised by HSE06's shift. Tauc's line is fitted where α is 30,000 to 200,000 per cm, and no gap is given where it ends well below the cells' lowest transitions. The index is at 633 nm, from ε∞ in a finite field, with that spectrum's dispersion.", "check_against_measurements": {"summary": "Against measurements on dense films and bulk glasses of oxides and oxynitrides, this method's mean error, and its root-mean-square error in a change, were: density 1% low and 5% (45 cases); Young's modulus 18% low and 21% (29 cases); index 1% high and 3% (34 cases); dielectric constant κ 3% low and 37% (76 cases); Tauc gap 13% low and 23% (31 cases, and 1 with no value). Over amorphous materials of all sorts, they were 1% high and 2% for 50 bond lengths, and 1% high and 13% for 53 coordination numbers. No formation energy or thermal conductivity was compared.", "properties": {"density": {"bar": "met", "least_change_taken_as_resolved": "12%"}, "Young's modulus": {"bar": "missed, with an error in a change of 21% (23% among films), against a bar of 11% and 64% for predicting no change", "least_change_taken_as_resolved": "26%"}, "refractive index": {"bar": "missed, with an error in a change of 4.1% among films, against a bar of 3.5% and 19% for predicting no change", "least_change_taken_as_resolved": "7%"}, "dielectric constant κ": {"bar": "missed, with an error in a change of 37% (45% among films), against a bar of 15% and 90% for predicting no change", "least_change_taken_as_resolved": "57%"}, "Tauc gap": {"bar": "missed, with an error in a change of 23%, against a bar of 9% and 39% for predicting no change", "least_change_taken_as_resolved": "26%"}, "mean bond length": {"bar": "missed, with an error in a change of 2.7% among films, against a bar of 2% and 22% for predicting no change", "least_change_taken_as_resolved": "4%"}, "mean coordination number": {"bar": "missed, with an error in a change of 13% (15% among films), against a bar of 10% and 69% for predicting no change", "least_change_taken_as_resolved": "17%"}}}, "atoms_in_the_cell": {"Al": 24, "La": 4, "O": 62, "Ti": 10}, "density_g_per_cm3": 3.835, "youngs_modulus_gpa": 130.133, "mean_coordination": 5.158, "mean_bond_length_angstrom": 1.961, "formation_energy_ev_per_atom": -3.308, "static_dielectric_constant": 12.872, "refractive_index": 1.907, "tauc_gap_ev": 4.523, "bulk_modulus_gpa": 102.987, "shear_modulus_gpa": 50.462, "electronic_dielectric_constant": 3.524, "hse06_gap_between_levels_at_gamma_ev": 4.5, "failures": [], "structure_from_the_learned_potential": {"cubic_cell_side_angstrom": 10.472, "positions_angstrom": {"Al": [[3.33, 6.118, 0.254], [8.842, 0.558, 2.927], [2.156, 4.711, 2.674], [0.56, 0.897, 7.406], [8.79, 6.585, 7.946], [5.072, 10.127, 10.192], [0.851, 3.544, 5.719], [5.747, 4.895, 3.397], [1.639, 1.699, 2.267], [2.464, 1.233, 9.5], [5.369, 6.29, 5.909], [10.324, 0.638, 0.539], [5.824, 7.321, 1.072], [10.179, 3.604, 0.739], [8.302, 6.194, 1.695], [3.007, 9.788, 7.818], [7.468, 3.387, 2.243], [5.403, 2.861, 6.168], [6.784, 9.084, 8.291], [4.404, 7.151, 8.633], [7.825, 9.18, 0.671], [2.931, 1.449, 5.337], [3.506, 4.466, 5.133], [0.19, 7.462, 2.78]], "La": [[1.431, 6.777, 7.22], [7.381, 2.015, 9.245], [8.381, 8.755, 5.231], [5.361, 0.684, 2.609]], "O": [[5.671, 3.446, 2.363], [3.583, 2.968, 6.107], [0.347, 9.86, 6.26], [2.137, 7.504, 10.454], [3.616, 9.981, 0.813], [3.198, 4.659, 1.177], [5.393, 4.467, 5.225], [1.322, 2.213, 8.489], [3.93, 5.35, 3.54], [1.489, 10.293, 8.548], [5.553, 6.318, 7.622], [8.657, 4.408, 1.35], [5.325, 8.617, 9.13], [5.461, 1.387, 0.314], [1.921, 7.872, 5.249], [8.355, 9.497, 2.318], [1.174, 1.844, 5.971], [7.909, 5.2, 8.584], [6.242, 9.944, 6.857], [10.381, 0.984, 2.289], [7.612, 7.387, 0.488], [3.465, 6.009, 5.922], [3.214, 8.101, 7.807], [10.188, 7.143, 8.907], [1.913, 4.081, 4.405], [8.863, 0.627, 4.679], [10.403, 8.754, 3.992], [9.139, 6.487, 3.435], [4.055, 7.241, 1.612], [2.088, 0.828, 3.843], [7.541, 4.265, 3.793], [9.443, 2.11, 0.017], [3.026, 5.632, 8.942], [7.973, 8.081, 7.592], [6.354, 9.707, 4.212], [3.173, 8.941, 3.424], [10.0, 6.801, 1.197], [7.081, 6.423, 5.281], [5.093, 6.295, 10.125], [9.288, 1.405, 7.465], [9.582, 3.687, 5.377], [9.641, 9.551, 10.444], [4.787, 1.231, 4.963], [9.514, 6.303, 6.31], [3.956, 0.367, 8.857], [4.823, 7.865, 5.169], [3.323, 2.868, 9.74], [6.15, 3.839, 10.37], [0.938, 3.446, 2.062], [6.504, 6.139, 2.301], [5.989, 9.185, 1.12], [5.742, 3.473, 7.842], [7.057, 2.252, 6.104], [1.546, 1.079, 0.524], [3.099, 10.27, 6.11], [7.65, 1.686, 2.33], [0.636, 4.446, 9.977], [0.959, 8.805, 1.713], [1.663, 6.444, 2.982], [1.278, 4.469, 7.138], [7.231, 10.178, 9.611], [3.434, 2.182, 2.044]], "Ti": [[6.153, 4.916, 8.879], [3.251, 7.217, 4.182], [5.138, 9.799, 5.477], [2.798, 8.646, 1.574], [4.403, 3.081, 0.762], [1.906, 3.959, 8.855], [8.558, 5.444, 4.861], [0.269, 7.95, 10.466], [8.744, 2.02, 5.838], [1.333, 9.613, 4.792]]}}, "structure_relaxed_by_dft": {"cubic_cell_side_angstrom": 10.5, "positions_angstrom": {"Al": [[3.341, 6.102, 0.312], [8.837, 0.791, 2.896], [2.14, 4.668, 2.711], [0.587, 0.893, 7.387], [8.846, 6.697, 7.926], [5.047, 10.146, 10.206], [0.865, 3.518, 5.752], [5.782, 4.953, 3.428], [1.603, 1.636, 2.278], [2.456, 1.195, 9.528], [5.397, 6.314, 5.988], [10.327, 0.654, 0.521], [5.847, 7.352, 1.079], [10.223, 3.641, 0.767], [8.374, 6.286, 1.697], [3.024, 9.764, 7.82], [7.351, 3.611, 1.879], [5.51, 3.152, 6.464], [6.679, 9.09, 8.252], [4.382, 7.088, 8.671], [7.83, 9.252, 0.573], [2.978, 1.344, 5.264], [3.562, 4.409, 5.153], [0.215, 7.489, 2.776]], "La": [[1.439, 6.725, 7.266], [7.462, 2.01, 9.219], [8.427, 8.801, 5.266], [5.725, 0.592, 2.57]], "O": [[5.58, 3.543, 2.346], [3.823, 2.821, 5.995], [0.263, 9.926, 6.224], [2.161, 7.5, 0.014], [3.624, 10.007, 0.832], [3.17, 4.637, 1.224], [5.471, 4.559, 5.335], [1.314, 2.196, 8.539], [3.955, 5.335, 3.597], [1.493, 10.292, 8.53], [5.614, 6.306, 7.705], [8.81, 4.558, 1.377], [5.283, 8.579, 9.182], [5.447, 1.421, 0.307], [1.82, 7.821, 5.28], [8.177, 9.88, 2.169], [1.304, 1.853, 6.022], [8.009, 5.313, 8.602], [6.072, 9.903, 6.831], [10.397, 0.998, 2.268], [7.643, 7.449, 0.492], [3.452, 5.934, 5.996], [3.221, 8.068, 7.815], [10.233, 7.228, 8.917], [1.964, 4.011, 4.441], [8.76, 0.753, 4.653], [10.398, 8.82, 3.929], [9.146, 6.586, 3.426], [4.082, 7.239, 1.611], [1.95, 0.755, 3.856], [7.54, 4.352, 3.721], [9.48, 2.154, 0.005], [3.08, 5.634, 9.018], [7.973, 8.166, 7.61], [6.439, 9.496, 4.218], [3.121, 8.86, 3.477], [10.041, 6.91, 1.186], [7.112, 6.485, 5.315], [5.159, 6.243, 10.211], [9.346, 1.461, 7.419], [9.613, 3.696, 5.404], [9.648, 9.602, 10.452], [4.625, 0.842, 4.595], [9.547, 6.37, 6.296], [3.944, 0.336, 8.879], [4.764, 7.774, 5.161], [3.307, 2.833, 9.826], [6.662, 3.864, 0.08], [0.947, 3.412, 2.086], [6.546, 6.167, 2.282], [5.98, 9.186, 1.064], [5.758, 3.587, 8.144], [6.99, 2.27, 6.318], [1.536, 1.038, 0.519], [3.041, 10.229, 6.119], [7.709, 1.966, 2.292], [0.659, 4.459, 10.02], [0.995, 8.845, 1.706], [1.63, 6.394, 3.011], [1.358, 4.413, 7.173], [7.164, 10.204, 9.564], [3.387, 2.11, 2.115]], "Ti": [[6.331, 5.024, 9.13], [3.172, 7.155, 4.249], [5.078, 9.685, 5.348], [2.832, 8.662, 1.593], [4.325, 2.977, 0.913], [1.933, 3.92, 8.931], [8.546, 5.484, 4.817], [0.31, 8.024, 10.479], [8.69, 2.094, 5.855], [1.303, 9.615, 4.796]]}}, "run_times": ["melt and quench on the learned potential PET-MAD-S 1.6 (with VASP's single points, to correct its pressure), 6 runs (97 to 102 atoms): 4,311 to 9,323 s each on 4 vCPUs (AMD EPYC, Intel Xeon).", "r²SCAN+rVV10 relaxation in VASP, 6 runs (97 to 102 atoms): 348 to 1,354 s each on 16 vCPUs (AMD EPYC, Intel Xeon).", "r²SCAN response to a field in VASP, 4 runs (97 to 102 atoms): 957 to 2,316 s each on 16 vCPUs (AMD EPYC, Intel Xeon).", "r²SCAN+rVV10 force constants in VASP, 4 runs (97 to 102 atoms): 688 to 1,110 s each on 16 vCPUs (AMD EPYC, Intel Xeon).", "r²SCAN+rVV10 elastic constants in VASP, 6 runs (97 to 102 atoms): 838 to 1,608 s each on 16 vCPUs (AMD EPYC, Intel Xeon).", "HSE06 levels in VASP, 4 runs (97 to 102 atoms): 227 to 290 s each on 16 vCPUs (AMD EPYC, Intel Xeon).", "r²SCAN optical spectrum in VASP, 4 runs (97 to 102 atoms): 820 to 1,160 s each on 16 vCPUs (AMD EPYC, Intel Xeon)."]}